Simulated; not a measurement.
{"formula": "Al3RhS6", "space_group": "R-3", "property": "infrared spectrum", "method": {"name": "r²SCAN, from the harmonic vibrations at Γ and the Born charges", "program": "dft", "known_error": "In our tests of r²SCAN on 200 measured infrared and Raman lines of 41 crystals, half of the frequencies were within 1.6% and nine in ten within 7%, soft ones worst, but no intensity was compared with a measurement."}, "notes": ["By symmetry, the optical modes are 4Ag + 4Eg, seen in Raman spectra alone; and 5Au + 5Eu, seen in infrared spectra alone.", "Only a few kinds of bond are examined in naming a mode's motion, so it may also stretch others.", "The lines are at their harmonic, transverse frequencies. Stability away from Γ wasn't calculated. Intensities are areas, averaged over directions and for a mole of the formula as it's written. A relative one has the largest as 100, and is null where symmetry forbids the line. Brackets give the direction of the field that is absorbed. Only the main shares of the kinetic energy are given.", "The remaining notes are on the crystal's structure and ground state.", "The gap in r²SCAN is typically 20 to 30% too narrow, by our tests."], "values": {"infrared_active_lines": 10, "strongest_line_cm-1": 361, "its_intensity_km_per_mol": 3011, "total_intensity_km_per_mol": 5997, "highest_polar_longitudinal_frequency_cm-1": 438, "lines": [{"frequency_cm-1": 155, "symmetry": "Au (∥ c)", "relative_intensity": 0, "raman_active": false, "kinetic_energy": "Al 65%, S 31%"}, {"frequency_cm-1": 164, "symmetry": "Eu (⊥ c)", "relative_intensity": 4, "raman_active": false, "kinetic_energy": "S 59%, Rh 27%"}, {"frequency_cm-1": 182, "symmetry": "Ag", "relative_intensity": null, "raman_active": true, "kinetic_energy": "Al 57%, S 43%"}, {"frequency_cm-1": 200, "symmetry": "Eg", "relative_intensity": null, "raman_active": true, "kinetic_energy": "S 92%"}, {"frequency_cm-1": 206, "symmetry": "Eu (⊥ c)", "relative_intensity": 28, "raman_active": false, "kinetic_energy": "Al 39%, S 32%, Rh 29%"}, {"frequency_cm-1": 212, "symmetry": "Au (∥ c)", "relative_intensity": 0, "raman_active": false, "kinetic_energy": "Rh 54%, S 33%"}, {"frequency_cm-1": 256, "symmetry": "Eg", "relative_intensity": null, "raman_active": true, "kinetic_energy": "S 58%, Al 42%"}, {"frequency_cm-1": 289, "symmetry": "Ag", "relative_intensity": null, "raman_active": true, "kinetic_energy": "S 69%, Al 31%", "motion": "stretches Al–S"}, {"frequency_cm-1": 293, "symmetry": "Eu (⊥ c)", "relative_intensity": 6, "raman_active": false, "kinetic_energy": "Al 68%, S 25%"}, {"frequency_cm-1": 314, "symmetry": "Eg", "relative_intensity": null, "raman_active": true, "kinetic_energy": "S 88%"}, {"frequency_cm-1": 314, "symmetry": "Ag", "relative_intensity": null, "raman_active": true, "kinetic_energy": "S 91%"}, {"frequency_cm-1": 331, "symmetry": "Au (∥ c)", "relative_intensity": 5, "raman_active": false, "kinetic_energy": "S 76%, Al 23%", "motion": "stretches Al–S"}, {"frequency_cm-1": 339, "symmetry": "Au (∥ c)", "relative_intensity": 0, "raman_active": false, "kinetic_energy": "S 80%", "motion": "stretches Rh–S"}, {"frequency_cm-1": 361, "symmetry": "Eu (⊥ c)", "relative_intensity": 100, "raman_active": false, "kinetic_energy": "S 58%, Al 32%", "motion": "stretches Al–S"}, {"frequency_cm-1": 377, "symmetry": "Au (∥ c)", "relative_intensity": 52, "raman_active": false, "kinetic_energy": "Al 70%, S 30%", "motion": "stretches Al–S"}, {"frequency_cm-1": 379, "symmetry": "Eu (⊥ c)", "relative_intensity": 3, "raman_active": false, "kinetic_energy": "S 75%, Al 25%", "motion": "stretches Al–S"}, {"frequency_cm-1": 388, "symmetry": "Ag", "relative_intensity": null, "raman_active": true, "kinetic_energy": "S 97%", "motion": "stretches Rh–S and Al–S"}, {"frequency_cm-1": 398, "symmetry": "Eg", "relative_intensity": null, "raman_active": true, "kinetic_energy": "S 62%, Al 38%", "motion": "stretches Al–S"}]}, "structure": {"cell": {"a": 6.007, "c": 16.823}, "sites": [["Al", "3a", 0, 0, 0], ["Al", "6c", 0, 0, 0.3194], ["Rh", "3b", 0, 0, 0.5], ["S", "18f", 0.0122, 0.3204, 0.5883]], "relaxed_in": "r²SCAN", "starting_structure": "a calculated one from the Alexandria database"}, "ground_state": {"method": "r²SCAN", "program": "dft", "energy_above_hull_meV_per_atom": 81, "magnetic_order": "none"}, "notes_on_the_results": {"notes": ["The Born charges, as means over directions and each element's atoms, are 3.36 for Al, 0.88 for Rh and −1.83 for S. A line's dipole needn't follow from the mean Born charges, since their principal values run from 0.65 to 1.34 for Rh and from −2.62 to −1.13 for S."]}, "run_times": {"this_property": ["r²SCAN DFPT Γ-point phonons, permittivity and Born charges with their ground state (10 atoms, 5×5×5 k-mesh, further k-points of its own for the field's response): 35 s on 16 vCPUs (Intel Xeon)."]}}